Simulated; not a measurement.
{"material": "amorphous SiO₂/largely crystalline HfO₂ with an oxide layer of 50% Ga and 50% Sn, at 3.6×10¹⁴ cations/cm²", "family": "thinner and thicker dipole layers between amorphous silica and largely crystalline hafnia", "design": {"dopant": "Sn", "codopant": "Ga", "share": 50, "cations": 4}, "added_cations_1e14_per_cm2": {"Ga": 1.81, "Sn": 1.81}, "method": "Learned potentials made this structure. NEP89 quenched the two films, and PET-MAD relaxed them, and then, with every mass set to 25 u, melted the middle of the stack at 5000 K, held it at 3200 K for 4.5 ps, cooled it to 1400 K in 9 ps and then to 100 K, and relaxed it. r²SCAN at 500 eV (PAW, Γ point, dipole correction) then relaxed it for up to 12 steps, towards 0.12 eV/Å. Atoms tagged 0 stayed where the potentials put them, and those tagged 2 moved as one body. The undoped stacks' and crystalline oxides' values were calculated beforehand in the DFT code, with the same PAW files. A threshold shift is the vacuum step of a blank, which is the same stack with a layer of HfO₂, less this stack's. The blank's layer has as many cations as this one. What HSE06 adds to the blank is taken from a blank with eight. No cell was tested for whether bonds still join the silica to the hafnia.", "check_against_measurements": "At this dose the method failed its check. With La, Al and Y, mean shifts from the blank were 0.165 V off, where predicting no shift gives 0.166, though the three came out in the measured order. From the stack with no layer, which wasn't the check's zero, they were 0.05 V off. The measured values were interpolated or scaled from other doses, and the other elements and quantities are unchecked at this one. No measured shift was compared for Ga. No measured shift was compared for Sn.", "limits": "There is no silicon channel, gate metal or fixed charge, and the layer was put at the interface by hand. The potentials have no explicit long-range electrostatics. PET-MAD's energies favour large dipoles more than r²SCAN's do, so it probably exaggerates differences between layers. The slab's free faces can set its gap. The melt's height is fixed by an assumed volume for each oxide, which the added thickness mostly repeats.", "note": "This is one small glass. Its step scatters from glass to glass by 0.6 to 1.2 V, depending on the layer, so only the mean of many is a prediction. A state's shares are as the DFT code divides it among the atoms, and another division would give other shares.", "zero_of_the_shifts": "The blank only adds HfO₂ to HfO₂, which should shift nothing, yet its vacuum step lies 0.21 ± 0.05 V from that of the stack with no layer, for an unknown cause. So the zero of these shifts is unsure by about that much, and those from the blank were mostly more negative than the measured ones.", "threshold_shift_of_all_cells_V": {"mean": 0.028, "standard_error": 0.079, "cells": 119, "mean_from_the_stack_with_no_layer": 0.277}, "r2SCAN": {"vacuum_step_hafnia_less_silica_eV": -2.241, "slab_gap_eV": 3.679, "highest_filled_state_shares": {"O": 0.95, "Si": 0.01, "Hf": 0.04, "Sn": 0.0, "Ga": 0.0}, "lowest_empty_state_shares": {"O": 0.55, "Si": 0.02, "Hf": 0.16, "Sn": 0.23, "Ga": 0.04}, "threshold_shift_V": 0.898, "largest_force_left_eV_per_angstrom": 0.205, "dopants": {"Ga": {"effective_coordination_number": 3.94, "oxygen_bond_angstrom": 1.846, "share_of_its_oxygens_on_Si": 0.57, "share_of_its_oxygens_on_Hf": 0.86}, "Sn": {"effective_coordination_number": 4.94, "oxygen_bond_angstrom": 2.03, "share_of_its_oxygens_on_Si": 0.55, "share_of_its_oxygens_on_Hf": 0.73}}, "Si_O_Si_bridges": 40, "oxygens_on_one_Si": 16, "O_O_bonds": 0}, "structure_from_the_learned_potentials": {"cell_angstrom": [10.5, 10.5, 28.0], "elements": "O O O O O Si Si O Si Si Si O Si Si O O O Si O Si Si O O Si Si Si O O O O O Si O O O O O O O O Si O O O Si O O O O O O O O Si O O O Si Si O Si Si Si O Si O Si O O O O O Hf O O O Hf O Hf O O O O O O O Hf O O O Hf Hf O O O O Hf O O O O O O Hf Hf O Hf O Hf O O Hf O O Hf Hf O O Hf O Hf O Hf O Hf O Hf O O Hf O Hf O O Hf O O O O O O O Hf Hf Sn Ga Ga O O O Sn O O O O", "tags": "10101100000011110010110100110001001100111010000101011100101101001011011021122222121211221221222121211111111222211122211221121112221212122121121111111111111", "positions_angstrom": [[1.226, 7.154, 11.946], [6.463, 9.793, 5.423], [1.959, 8.239, 15.567], [7.145, 3.904, 5.804], [7.742, 3.762, 11.867], [9.105, 1.076, 9.052], [5.062, 9.721, 6.262], [4.737, 3.018, 6.347], [2.286, 0.317, 6.341], [1.471, 7.931, 7.61], [6.609, 5.971, 8.696], [3.157, 4.156, 8.077], [4.408, 8.225, 13.382], [1.193, 6.859, 15.862], [1.241, 7.846, 9.221], [8.067, 6.392, 12.405], [5.326, 6.929, 8.322], [5.747, 4.28, 6.539], [3.488, 8.981, 12.337], [3.699, 2.698, 7.537], [0.72, 8.093, 10.734], [4.74, 2.801, 11.394], [3.79, 0.089, 5.705], [7.162, 7.227, 13.455], [8.681, 3.822, 6.372], [6.807, 9.943, 8.691], [9.506, 10.309, 9.919], [9.57, 8.028, 10.827], [4.597, 8.189, 6.152], [6.177, 4.528, 8.09], [0.676, 4.201, 8.716], [3.819, 2.002, 10.266], [8.748, 3.639, 7.992], [8.982, 10.395, 5.484], [3.833, 6.683, 13.596], [6.788, 5.786, 10.282], [1.889, 9.407, 7.053], [8.011, 6.479, 7.976], [9.583, 2.366, 9.926], [7.474, 0.96, 8.868], [2.174, 4.198, 9.389], [4.516, 2.015, 8.756], [5.907, 3.514, 13.886], [9.978, 0.842, 7.7], [9.97, 1.032, 6.085], [5.452, 10.163, 7.801], [8.366, 7.775, 5.661], [2.387, 2.75, 10.122], [2.732, 6.909, 7.358], [1.274, 9.581, 11.067], [0.962, 0.732, 5.477], [4.486, 6.773, 16.228], [3.454, 0.565, 10.901], [2.497, 10.19, 11.894], [9.45, 2.54, 5.725], [2.49, 1.681, 7.215], [8.386, 10.043, 12.224], [7.912, 9.303, 6.002], [8.605, 9.332, 10.809], [7.1, 9.151, 10.09], [9.066, 6.73, 6.716], [7.983, 5.246, 11.237], [4.341, 6.862, 7.012], [4.889, 5.607, 6.108], [4.594, 2.955, 13.007], [9.337, 5.275, 6.034], [9.711, 3.844, 9.274], [4.254, 1.535, 13.647], [0.046, 7.358, 7.046], [2.604, 5.297, 10.479], [9.288, 5.029, 10.297], [7.828, 9.237, 7.636], [9.536, 9.312, 21.037], [10.162, 5.9, 19.035], [0.8, 4.23, 12.716], [0.149, 0.563, 20.757], [6.867, 7.562, 22.128], [5.716, 2.312, 22.567], [4.276, 2.311, 21.047], [2.908, 9.304, 22.509], [6.552, 5.057, 16.894], [0.464, 5.813, 22.573], [7.94, 10.344, 17.23], [5.716, 5.816, 22.567], [4.217, 3.805, 16.384], [8.656, 4.446, 14.41], [6.868, 4.063, 22.133], [2.907, 5.807, 22.521], [4.945, 8.893, 17.933], [0.149, 4.061, 20.76], [9.533, 2.313, 21.04], [5.682, 7.146, 17.725], [2.871, 0.561, 20.562], [5.396, 4.061, 20.751], [2.908, 2.303, 22.526], [4.798, 5.778, 18.921], [9.535, 5.813, 21.036], [6.744, 2.63, 18.171], [0.464, 2.31, 22.577], [7.952, 8.272, 14.424], [7.669, 7.416, 17.127], [7.049, 0.904, 14.314], [9.696, 4.393, 16.624], [0.249, 3.972, 14.532], [0.02, 4.05, 18.39], [1.594, 6.344, 17.36], [1.19, 7.574, 18.862], [5.398, 7.559, 20.741], [4.279, 5.809, 21.046], [2.874, 7.549, 20.561], [8.155, 2.316, 22.505], [8.239, 5.696, 16.037], [4.085, 2.429, 18.721], [4.445, 0.716, 16.409], [1.616, 7.558, 22.146], [1.614, 4.058, 22.153], [8.124, 4.062, 20.548], [1.444, 5.671, 14.786], [4.793, 5.259, 14.976], [8.124, 0.567, 20.548], [6.865, 0.563, 22.13], [10.016, 7.071, 15.934], [3.36, 9.342, 16.638], [8.155, 9.313, 22.497], [5.269, 3.921, 18.193], [1.573, 2.654, 15.284], [7.886, 1.21, 18.569], [2.872, 4.05, 20.569], [0.465, 9.31, 22.574], [4.281, 9.309, 21.039], [3.619, 4.23, 13.406], [1.616, 0.559, 22.148], [9.788, 10.037, 15.154], [0.152, 7.563, 20.752], [9.116, 8.809, 16.79], [5.716, 9.312, 22.56], [8.156, 5.816, 22.5], [10.087, 8.819, 18.502], [8.126, 7.56, 20.545], [6.635, 6.122, 14.554], [9.512, 2.303, 18.873], [5.394, 0.563, 20.745], [2.969, 2.197, 16.928], [7.857, 2.848, 13.562], [0.805, 0.824, 14.752], [8.305, 10.038, 13.989], [5.252, 0.526, 14.776], [1.832, 0.431, 13.164], [1.674, 3.266, 17.956], [1.934, 0.404, 16.395], [2.244, 5.562, 12.436], [9.739, 2.088, 14.06], [2.362, 8.969, 18.292], [4.6, 9.207, 14.703], [5.91, 7.982, 12.772]]}, "structure_after_r2SCAN": {"cell_angstrom": [10.5, 10.5, 28.0], "elements": "O O O O O Si Si O Si Si Si O Si Si O O O Si O Si Si O O Si Si Si O O O O O Si O O O O O O O O Si O O O Si O O O O O O O O Si O O O Si Si O Si Si Si O Si O Si O O O O O Hf O O O Hf O Hf O O O O O O O Hf O O O Hf Hf O O O O Hf O O O O O O Hf Hf O Hf O Hf O O Hf O O Hf Hf O O Hf O Hf O Hf O Hf O Hf O O Hf O Hf O O Hf O O O O O O O Hf Hf Sn Ga Ga O O O Sn O O O O", "tags": "10101100000011110010110100110001001100111010000101011100101101001011011021122222121211221221222121211111111222211122211221121112221212122121121111111111111", "positions_angstrom": [[1.002, 6.888, 11.864], [6.463, 9.793, 5.423], [1.811, 7.869, 15.214], [7.145, 3.904, 5.804], [7.556, 3.665, 11.656], [9.107, 1.037, 9.052], [5.062, 9.721, 6.262], [4.737, 3.018, 6.347], [2.286, 0.317, 6.341], [1.471, 7.931, 7.61], [6.609, 5.971, 8.696], [3.157, 4.156, 8.077], [4.339, 8.002, 13.123], [1.007, 6.522, 15.496], [1.245, 7.788, 9.212], [8.098, 6.256, 12.402], [5.326, 6.929, 8.322], [5.747, 4.28, 6.539], [3.444, 8.754, 12.044], [3.699, 2.698, 7.537], [0.577, 7.885, 10.679], [4.55, 2.322, 11.568], [3.79, 0.089, 5.705], [7.095, 7.085, 13.358], [8.681, 3.822, 6.372], [6.807, 9.943, 8.691], [9.475, 10.224, 9.867], [9.432, 7.866, 10.648], [4.597, 8.189, 6.152], [6.177, 4.528, 8.09], [0.676, 4.201, 8.716], [3.723, 1.82, 10.205], [8.748, 3.639, 7.992], [8.982, 10.395, 5.484], [3.761, 6.495, 13.45], [6.772, 5.828, 10.279], [1.889, 9.407, 7.053], [8.011, 6.479, 7.976], [9.611, 2.317, 9.917], [7.471, 0.954, 8.896], [2.174, 4.146, 9.375], [4.516, 2.015, 8.756], [5.774, 3.37, 13.785], [9.978, 0.842, 7.7], [9.97, 1.032, 6.085], [5.452, 10.163, 7.801], [8.366, 7.775, 5.661], [2.36, 2.679, 10.085], [2.732, 6.909, 7.358], [1.044, 9.362, 11.156], [0.962, 0.732, 5.477], [4.395, 6.772, 16.136], [3.28, 0.298, 10.537], [2.429, 9.968, 11.654], [9.45, 2.54, 5.725], [2.49, 1.681, 7.215], [8.378, 9.897, 12.142], [7.912, 9.303, 6.002], [8.557, 9.224, 10.714], [7.03, 9.109, 10.059], [9.066, 6.73, 6.716], [7.942, 5.175, 11.18], [4.341, 6.862, 7.012], [4.889, 5.607, 6.108], [4.375, 2.746, 13.13], [9.337, 5.275, 6.034], [9.719, 3.798, 9.268], [4.007, 1.548, 14.162], [0.046, 7.358, 7.046], [2.66, 5.212, 10.473], [9.271, 4.971, 10.289], [7.828, 9.237, 7.636], [9.257, 8.768, 20.557], [9.92, 5.344, 18.56], [0.689, 3.897, 12.406], [-0.13, 0.018, 20.278], [6.589, 7.018, 21.648], [5.437, 1.768, 22.088], [3.998, 1.766, 20.568], [2.629, 8.76, 22.03], [6.309, 4.785, 16.623], [0.185, 5.268, 22.093], [7.643, 9.955, 16.728], [5.438, 5.271, 22.088], [4.021, 3.594, 16.146], [8.46, 4.153, 14.162], [6.59, 3.519, 21.653], [2.628, 5.263, 22.041], [4.622, 8.504, 18.156], [-0.129, 3.516, 20.281], [9.254, 1.768, 20.56], [5.548, 6.857, 17.756], [2.592, 0.016, 20.082], [5.118, 3.516, 20.272], [2.629, 1.758, 22.046], [4.504, 5.318, 18.528], [9.256, 5.268, 20.556], [6.621, 2.259, 17.473], [0.186, 1.765, 22.097], [7.789, 8.188, 14.342], [7.479, 7.06, 16.924], [6.826, 0.716, 14.091], [9.575, 3.935, 16.269], [0.035, 3.58, 14.18], [-0.109, 3.443, 17.992], [1.43, 5.904, 16.946], [0.917, 7.093, 18.44], [5.119, 7.014, 20.262], [4.0, 5.264, 20.567], [2.595, 7.004, 20.082], [7.876, 1.772, 22.025], [8.091, 5.296, 15.869], [3.971, 1.973, 18.331], [4.438, 0.17, 16.431], [1.338, 7.013, 21.667], [1.336, 3.513, 21.673], [7.845, 3.518, 20.068], [1.218, 5.356, 14.399], [4.704, 5.138, 14.888], [7.845, 0.022, 20.068], [6.586, 0.019, 21.651], [9.825, 6.71, 15.63], [3.275, 8.844, 16.414], [7.876, 8.769, 22.018], [5.123, 3.494, 17.875], [1.359, 2.314, 14.969], [7.542, 0.761, 18.1], [2.593, 3.506, 20.089], [0.186, 8.766, 22.095], [4.002, 8.764, 20.559], [3.456, 4.068, 13.385], [1.338, 0.014, 21.669], [9.732, 9.799, 14.948], [-0.127, 7.019, 20.273], [8.882, 8.43, 16.42], [5.438, 8.768, 22.081], [7.877, 5.272, 22.02], [9.776, 8.388, 18.188], [7.847, 7.016, 20.066], [6.551, 5.963, 14.422], [9.239, 1.765, 18.405], [5.116, 0.018, 20.266], [2.939, 1.78, 16.448], [7.63, 2.622, 13.275], [0.741, 0.482, 14.391], [8.192, 9.963, 13.886], [5.154, 0.217, 14.747], [1.986, 0.4, 12.9], [1.518, 2.598, 17.566], [1.992, -0.008, 15.89], [2.078, 5.337, 12.369], [9.512, 1.758, 13.716], [2.007, 8.541, 17.879], [4.474, 8.978, 14.439], [5.862, 7.767, 12.579]]}, "run_times": ["melt and quench of 2 cells with the learned potential PET-MAD, 64 runs (155 atoms): 1,915 to 4,981 s each on 4 vCPUs (AMD EPYC, Intel Xeon).", "r²SCAN relaxation, 128 runs (155 atoms): 108 to 999 s each on 16 vCPUs (AMD EPYC, Intel Xeon).", "HSE06 single point, 4 runs (155 atoms): 549 to 798 s each on 16 vCPUs (AMD EPYC, Intel Xeon)."]}